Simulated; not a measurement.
{"formula": "FeTiO3", "space_group": "P1", "property": "electric field gradients and quadrupole couplings", "method": {"name": "r²SCAN+U (U = 2.5 eV on Fe and 1.4 eV on Ti)", "program": "dft", "known_error": "In our tests on 74 crystals, none a known magnet or with a U, 83 quadrupole couplings lay typically 10% from the measured ones, but small ones can be far off, and in four salts with nearly degenerate d orbitals Fe's Mössbauer splittings were mostly 1.6 to 3 times too large."}, "notes": ["The gradients are for atoms at rest. Vzz is the tensor's principal value of largest size. A coupling is the size of eQVzz/h, for the isotope's tabulated quadrupole moment Q (Stone, IAEA, INDC(NDS)-0833, 2021). A site's number counts its element's sites in the structure's order.", "The gradients are those of the magnetic state, whose order, uneven filling of the orbitals or slight distortion can give a site a gradient or an asymmetry that the structure's symmetry forbids. Where it makes a site's atoms differ, the largest is given. An NQR line leaves out the hyperfine field of that order, which would split it.", "The remaining notes are on the crystal's structure and ground state.", "The crystal's structure is within 0.1 Å of space group P-1.", "In our tests on oxides, the gap in r²SCAN with a U missed measured ones by 0.5 eV on average, and was about as often too wide as too narrow.", "r²SCAN+U can choose the wrong magnetic order, or give one to a crystal that really has none.", "With a U, an order of the d orbitals can distort a crystal far more than it really does."], "caution": "Some of these results are doubtful; see the notes after them.", "structure": {"cell": {"a": 5.078, "b": 5.108, "c": 5.515, "alpha": 63.23, "beta": 89.99, "gamma": 60.24}, "sites": [["Fe", "1a", 0, 0, 0], ["Fe", "1a", 0.2948, 0.4211, 0.8707], ["Ti", "1a", 0.5012, 0.002, 0.497], ["Ti", "1a", 0.791, 0.4189, 0.3739], ["O", "1a", 0.0817, 0.2237, 0.1917], ["O", "1a", 0.2027, 0.1983, 0.6662], ["O", "1a", 0.426, 0.4856, 0.2057], ["O", "1a", 0.585, 0.5438, 0.6675], ["O", "1a", 0.6947, 0.8758, 0.2057], ["O", "1a", 0.8633, 0.9314, 0.6752]], "relaxed_in": "r²SCAN+U (U = 2.5 eV on Fe and 1.4 eV on Ti)", "starting_structure": "a measured one from the Crystallography Open Database"}, "values": {"sites": {"Fe1": {"Vzz_1e21_V_per_m2": 17.8, "asymmetry": 0.09}, "Fe2": {"Vzz_1e21_V_per_m2": 18.1, "asymmetry": 0.09}, "Ti1": {"Vzz_1e21_V_per_m2": 2.97, "asymmetry": 0.16, "Vzz_axis": "at 54° to its shortest bond (to O)", "isotope": "49Ti", "quadrupole_coupling_size_MHz": 17.7, "highest_NQR_line_MHz": 3.79}, "Ti2": {"Vzz_1e21_V_per_m2": 3.0, "asymmetry": 0.43, "Vzz_axis": "at 65° to its shortest bond (to O)", "isotope": "49Ti", "quadrupole_coupling_size_MHz": 17.9, "highest_NQR_line_MHz": 3.76}, "O1": {"Vzz_1e21_V_per_m2": -2.56, "asymmetry": 0.58, "isotope": "17O", "quadrupole_coupling_size_MHz": 1.58, "highest_NQR_line_MHz": 0.449}, "O2": {"Vzz_1e21_V_per_m2": -2.55, "asymmetry": 0.69, "isotope": "17O", "quadrupole_coupling_size_MHz": 1.58, "highest_NQR_line_MHz": 0.44}, "O3": {"Vzz_1e21_V_per_m2": -2.59, "asymmetry": 0.66, "isotope": "17O", "quadrupole_coupling_size_MHz": 1.6, "highest_NQR_line_MHz": 0.449}, "O4": {"Vzz_1e21_V_per_m2": -2.58, "asymmetry": 0.7, "isotope": "17O", "quadrupole_coupling_size_MHz": 1.6, "highest_NQR_line_MHz": 0.444}, "O5": {"Vzz_1e21_V_per_m2": -2.3, "asymmetry": 0.89, "isotope": "17O", "quadrupole_coupling_size_MHz": 1.43, "highest_NQR_line_MHz": 0.384}, "O6": {"Vzz_1e21_V_per_m2": -2.38, "asymmetry": 0.73, "isotope": "17O", "quadrupole_coupling_size_MHz": 1.47, "highest_NQR_line_MHz": 0.407}}}, "ground_state": {"method": "r²SCAN+U", "program": "dft", "energy_above_hull_meV_per_atom": 0, "magnetic_order": "antiferromagnetic"}, "notes_on_the_results": {"notes": ["Where the asymmetry is near 1, Vzz's sign and axis say little.", "The remaining notes are on the crystal's structure and ground state.", "The crystal's relaxation began in space group R-3 with 10 atoms in the primitive cell, and didn't keep that symmetry.", "The electrons with a U may settle in several states, and this is the lowest that a search found in this cell."]}, "run_times": {"this_property": ["r²SCAN+U single point with electric field gradients (20 atoms, 192 k-points, spin-polarised): 41 s on 16 vCPUs (AMD EPYC)."]}}